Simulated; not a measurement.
{"formula": "MoNi4Ru", "space_group": "Cmcm", "property": "plasma frequency and Fermi velocity", "method": {"name": "r²SCAN", "program": "The DFT code and BoltzTraP2 26.3.1", "known_error": "In our tests on 28 metals, its plasma frequencies missed the measured ones by 13% in the median and were mostly too high, most of all in the magnets Fe and FeSn, at 1.7 and 2.6 times the measured."}, "notes": ["BoltzTraP2 interpolated the bands from 1734 irreducible k-points. The sums over the Fermi surface are at 300 K, without spin–orbit coupling. The plasma frequency is Drude's, unscreened. All electrons are taken to have one mean free path λ, which isn't calculated. Correlations that make electrons heavier are left out.", "These are the figures of the magnetic order that is given, and can change much with that order."], "caution": "The crystal's structure or ground state is in some doubt; see the notes after the results.", "structure": {"cell": {"a": 4.975, "b": 13.995, "c": 4.031}, "sites": [["Mo", "4c", 0, 0.1244, 0.25], ["Ni", "8g", 0.246, 0.4584, 0.25], ["Ni", "8g", 0.2489, 0.292, 0.25], ["Ru", "4c", 0, 0.6251, 0.25]], "relaxed_in": "r²SCAN", "starting_structure": "a calculated one from the Alexandria database"}, "values": {"plasma_frequency_eV": 3.42, "rms_fermi_velocity_1e5_m_per_s": 2.73, "resistivity_times_mean_free_path_1e-16_ohm_m2": 13.1, "lowest_plasma_frequency_eV": 2.84, "highest_plasma_frequency_eV": 4.04, "resistivity_times_mean_free_path_along_best_axis_1e-16_ohm_m2": 9.54, "resistivity_times_mean_free_path_along_worst_axis_1e-16_ohm_m2": 18.8, "spin_polarisation_of_current_percent": -7}, "ground_state": {"method": "r²SCAN", "program": "dft", "energy_above_hull_meV_per_atom": 42, "magnetic_order": "ferromagnetic", "kind_of_order_is_decided_in_this_method": false}, "notes_on_the_results": {"notes": ["The plasma frequency is 4.04 eV along a, 3.26 along c and 2.84 along b, with a root mean square of 3.42.", "The resistivity times λ is 9.54 × 10⁻¹⁶ Ω m² along a, 14.0 along c and 18.8 along b, with a harmonic mean of 13.1.", "The mean plasma frequency is 2.33 eV for the majority spin and 2.50 eV for the minority spin, which add in squares. In these sums the two spins have 0.44 and 0.26 states per eV and atom, with root-mean-square velocities of 2.34 and 3.30 × 10⁵ m/s. With one relaxation time, the current's spin polarisation is 7%, in favour of the minority spin.", "The remaining notes are on the crystal's structure and ground state.", "The magnetic order is undecided, since the lowest states are too close to rank with confidence. DFT often gives a metal weak moments that the real one lacks, so this one's may not be real."]}, "run_times": {"this_property": ["r²SCAN single point with band energies, 12 runs (12 atoms, 660 k-points, spin-polarised): from 17 s (bands at 110 k-points) to 87 s (bands at 347 k-points) on 16 vCPUs, summing to 8.8 min.", "BoltzTraP2, band interpolation and Boltzmann transport, 4 runs (12 atoms, 25 bands): from 10 s (110 irreducible k-points) to 35 s (1,734 irreducible k-points) on 4 vCPUs (AMD EPYC), summing to 72 s.", "Together these used 2.4 vCPU-hours."]}}